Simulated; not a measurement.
{"formula": "Sr3ZnSn3", "space_group": "C2/m", "property": "plasma frequency and Fermi velocity", "method": {"name": "r²SCAN", "program": "The DFT code and BoltzTraP2 26.3.1", "known_error": "In our tests on 28 metals, its plasma frequencies missed the measured ones by 13% in the median and were mostly too high, most of all in the magnets Fe and FeSn, at 1.7 and 2.6 times the measured."}, "notes": ["BoltzTraP2 interpolated the bands from 8572 irreducible k-points. The sums over the Fermi surface are at 300 K, without spin–orbit coupling. The plasma frequency is Drude's, unscreened. All electrons are taken to have one mean free path λ, which isn't calculated. Correlations that make electrons heavier are left out."], "caution": "Some of these results are doubtful; see the notes after them.", "values": {"plasma_frequency_eV": 1.3, "rms_fermi_velocity_1e5_m_per_s": 3.54, "resistivity_times_mean_free_path_1e-16_ohm_m2": 113, "lowest_plasma_frequency_eV": 1.02, "highest_plasma_frequency_eV": 1.61, "resistivity_times_mean_free_path_along_best_axis_1e-16_ohm_m2": 80.4, "resistivity_times_mean_free_path_along_worst_axis_1e-16_ohm_m2": 164}, "structure": {"cell": {"a": 11.766, "b": 5.011, "c": 15.863, "beta": 110.84}, "sites": [["Sr", "4i", 0.0374, 0, 0.3851], ["Sr", "4i", 0.0948, 0, 0.9204], ["Sr", "4i", 0.2447, 0, 0.2299], ["Zn", "4i", 0.2589, 0, 0.6011], ["Sn", "4i", 0.3627, 0, 0.4608], ["Sn", "4i", 0.3837, 0, 0.9228], ["Sn", "4i", 0.4569, 0, 0.762]], "relaxed_in": "r²SCAN", "starting_structure": "a calculated one from the Alexandria database"}, "ground_state": {"method": "r²SCAN", "program": "dft", "energy_above_hull_meV_per_atom": 32, "magnetic_order": "none"}, "notes_on_the_results": {"notes": ["The plasma frequency is 1.61 eV along b, 1.21 along a and 1.02 normal to the ab plane, with a root mean square of 1.30. On their own k-mesh, these sums have 0.16 states per eV and atom at the Fermi level.", "The resistivity times λ is 80.4 × 10⁻¹⁶ Ω m² along b, 126 at 3° from a and 164 at 3° from the normal to the ab plane, with a harmonic mean of 113.", "In this method it has few carriers, whose number rests on a slight overlap of the bands, so these figures are only rough."]}, "run_times": {"this_property": ["r²SCAN single point with band energies, 16 runs (14 atoms, 120 k-points): from 18 s (bands at 55 k-points) to 2.2 min (bands at 1,714 k-points) on 16 vCPUs (AMD EPYC), summing to 19 min.", "BoltzTraP2, band interpolation and Boltzmann transport, 5 runs (14 atoms, 6 bands): from 3 s (55 irreducible k-points) to 36 s (2,881 irreducible k-points) on 4 vCPUs (AMD EPYC), summing to 52 s.", "BoltzTraP2, band interpolation and Boltzmann transport (14 atoms, 6 bands, 8,572 irreducible k-points): 3.4 min on 32 vCPUs (AMD EPYC).", "Together these used 6.8 vCPU-hours."]}}